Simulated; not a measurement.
{"formula": "Y8Sn5Ge", "space_group": "I-4", "property": "electric field gradients and quadrupole couplings", "method": {"name": "r²SCAN", "program": "dft", "known_error": "In our tests on 74 crystals, 83 quadrupole couplings of various elements lay typically 10% from the measured ones, and within 25% four times in five, though small ones can be far off."}, "notes": ["The gradients are for atoms at rest. Vzz is the tensor's principal value of largest size. A coupling is the size of eQVzz/h, for the isotope's tabulated quadrupole moment Q (Stone, IAEA, INDC(NDS)-0833, 2021). A site's number counts its element's sites in the structure's order.", "Spin–orbit coupling is left out, which can move the gradients at and beside Sn. In our tests it moved some heavy elements' by next to nothing, and Bi's in Bi₂Se₃ by over half."], "caution": "Some of these results are doubtful; see the notes after them.", "values": {"sites": {"Y1": {"Vzz_1e21_V_per_m2": 1.29, "asymmetry": 0.48}, "Y2": {"Vzz_1e21_V_per_m2": 1.37, "asymmetry": 0.78}, "Sn1": {"Vzz_1e21_V_per_m2": 8.22, "asymmetry": 0.0}, "Sn2": {"Vzz_1e21_V_per_m2": 7.54, "asymmetry": 0.39}, "Ge": {"Vzz_1e21_V_per_m2": 6.57, "asymmetry": 0.0, "Vzz_axis": "along c", "isotope": "73Ge", "quadrupole_coupling_size_MHz": 31.1, "highest_NQR_line_MHz": 5.19}}}, "structure": {"cell": {"a": 9.203, "c": 9.278}, "sites": [["Y", "8g", 0.0673, 0.1901, 0.3039], ["Y", "8g", 0.0704, 0.3217, 0.9478], ["Sn", "2a", 0, 0, 0], ["Sn", "8g", 0.1228, 0.2499, 0.6263], ["Ge", "2c", 0, 0.5, 0.25]], "relaxed_in": "r²SCAN", "starting_structure": "a calculated one from the Alexandria database"}, "ground_state": {"method": "r²SCAN", "program": "dft", "energy_above_hull_meV_per_atom": 11, "magnetic_order": "none"}, "notes_on_the_results": {"notes": ["By Löwdin's projections, Ge's p orbital along the axis of Vzz holds 1.08 electrons, and the two across it 1.15 each on average. These counts move charge from anions to cations, so they compare only between sites with like neighbours, and to about 0.03 electron. In our tests an imbalance of under 0.2 electron followed the gradient poorly.", "At Y1, Y2, Sn1 and Sn2, a coarser mesh of k-points may change the gradient by up to a quarter, or by 0.04 × 10²¹ V/m² where it is small."]}, "run_times": {"this_property": ["r²SCAN single point with electric field gradients, 2 runs (14 atoms): 18 s (256 k-points) and 27 s (500 k-points) on 16 vCPUs (AMD EPYC).", "r²SCAN single point (14 atoms, 256 k-points): 22 s on 16 vCPUs (AMD EPYC).", "Together these used 18 vCPU-minutes."]}}